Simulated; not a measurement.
{"formula": "Zr2V3W", "space_group": "R-3m", "property": "electric field gradients and quadrupole couplings", "method": {"name": "r²SCAN", "program": "dft", "known_error": "In our tests on 74 crystals, none a known magnet or with a U, 83 quadrupole couplings lay typically 10% from the measured ones, but small ones can be far off, and in four salts with nearly degenerate d orbitals Fe's Mössbauer splittings were mostly 1.6 to 3 times too large."}, "notes": ["The gradients are for atoms at rest. Vzz is the tensor's principal value of largest size. A coupling is the size of eQVzz/h, for the isotope's tabulated quadrupole moment Q (Stone, IAEA, INDC(NDS)-0833, 2021).", "Spin–orbit coupling is left out, which can move the gradients at and beside W. In our tests it moved some heavy elements' by next to nothing, and Bi's in Bi₂Se₃ by over half.", "We haven't compared a gradient at W with measurement, so the known error doesn't cover it."], "caution": "Some of these results are doubtful; see the notes after them.", "structure": {"cell": {"a": 5.343, "c": 12.446}, "sites": [["Zr", "6c", 0, 0, 0.3743], ["V", "9d", 0.5, 0, 0.5], ["W", "3a", 0, 0, 0]], "relaxed_in": "r²SCAN", "starting_structure": "a calculated one from the Alexandria database"}, "values": {"sites": {"Zr": {"Vzz_1e21_V_per_m2": 5.7, "asymmetry": 0.08, "isotope": "91Zr", "quadrupole_coupling_size_MHz": 24.3, "highest_NQR_line_MHz": 7.27}, "V": {"Vzz_1e21_V_per_m2": 1.75, "asymmetry": 0.63, "isotope": "51V", "quadrupole_coupling_size_MHz": 2.21, "highest_NQR_line_MHz": 0.453}, "W": {"Vzz_1e21_V_per_m2": 25.1, "asymmetry": 0.04}}}, "ground_state": {"method": "r²SCAN", "program": "dft", "energy_above_hull_meV_per_atom": 33, "magnetic_order": "ferrimagnetic"}, "notes_on_the_results": {"notes": ["By Löwdin's projections, V's d orbitals hold 3.94 electrons, and dxy + dx²−y² − (dxz + dyz)/2 − dz² is +0.05, with z along the axis of Vzz. These counts move charge from anions to cations, so they compare only between sites with like neighbours, and to about 0.03 electron. A positive imbalance makes Vzz more positive, but uneven p orbitals, which aren't counted, often outweigh it.", "At Zr and W, a coarser mesh of k-points may change the gradient by up to a quarter, or by 0.04 × 10²¹ V/m² where it is small.", "The gradients are those of the magnetic state, whose order, uneven filling of the orbitals or slight distortion can give a site a gradient or an asymmetry that the structure's symmetry forbids. Where it makes a site's atoms differ, the largest is given. Vzz runs from +1.51 to +1.75 at V. An NQR line leaves out the hyperfine field of that order, which would split it.", "The remaining notes are on the crystal's structure and ground state.", "DFT often gives a metal weak moments that the real one lacks, so this one's may not be real.", "In its magnetic order, a distortion strains the crystal by up to 0.4%, which is averaged out in the structure that is given."]}, "run_times": {"this_property": ["r²SCAN single point with electric field gradients, 2 runs (6 atoms, spin-polarised): 67 s (1,872 k-points) and 2.5 min (3,825 k-points) on 16 vCPUs (AMD EPYC).", "r²SCAN single point (6 atoms, 810 k-points, spin-polarised): 40 s on 16 vCPUs (AMD EPYC).", "Together these used 69 vCPU-minutes."]}}